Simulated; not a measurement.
{"formula": "Sr4RuNbO8", "space_group": "Cmmm", "property": "magnetic ordering temperature, exchange couplings and magnons", "method": {"name": "r²SCAN fit to collinear orders' energies, with a classical Monte Carlo", "program": "The DFT code and UppASD 6.0.2", "known_error": "On insulators in our tests, it came within a quarter of the measured ordering temperature for 8 of 17, and was mostly too high."}, "notes": ["The couplings are from the energies of collinear orders, with the relaxed crystal held. 10 runs were made, in cells of up to 28 atoms. The k-meshes have 45 to 75 points.", "They are fitted to E = −Σ J e·e over pairs of unit vectors, so a positive J favours parallel spins. There are 5 couplings, out to 8.9 Å, which take in those of longer bonds. They have as many terms as there are energies, so nothing tests the fit.", "The magnons are from linear spin-wave theory without anisotropy.", "The Curie–Weiss temperature is much rougher than an ordering temperature, and can have the wrong sign where couplings compete.", "A coupling's neighbours are the number of such pairs that an atom of its first site has, on average.", "With the same couplings, quantum spins S would have mean-field and Curie–Weiss temperatures (S + 1)/S times as large as these classical ones.", "The remaining notes are on the crystal's structure and ground state.", "r²SCAN can choose the wrong magnetic order, or give one to a crystal that really has none."], "caution": "The crystal's structure or ground state is in some doubt; see the notes after the results.", "values": {"neel_temperature_K": 9.9, "mean_field_temperature_K": 13, "curie_weiss_temperature_K": -2.8, "model_keeps_the_order": true, "magnon_bandwidth_meV": 10, "fastest_magnon_speed_km_per_s": 4.0, "slowest_magnon_speed_km_per_s": 2.0, "mean_spins_with_what_they_induce_μB": {"Ru": 1.0}, "chief_couplings": [{"pair": "Ru–Ru", "distance_Å": 5.57, "neighbours": 2, "spins": "parallel", "J_meV": -0.06}, {"pair": "Ru–Ru", "distance_Å": 5.64, "neighbours": 2, "spins": "parallel", "J_meV": 0.17}, {"pair": "Ru–Ru", "distance_Å": 6.92, "neighbours": 4, "spins": "opposed", "J_meV": -0.62}, {"pair": "Ru–Ru", "distance_Å": 7.92, "neighbours": 4, "spins": "parallel", "J_meV": 0.29}, {"pair": "Ru–Ru", "distance_Å": 8.88, "neighbours": 8, "spins": "opposed", "J_meV": 0.05}]}, "structure": {"cell": {"a": 5.64, "b": 12.631, "c": 5.565}, "sites": [["Sr", "4i", 0, 0.3532, 0], ["Sr", "4j", 0, 0.1437, 0.5], ["Ru", "2a", 0, 0, 0], ["Nb", "2c", 0.5, 0, 0.5], ["O", "4i", 0, 0.163, 0], ["O", "4j", 0, 0.3387, 0.5], ["O", "8o", 0.2545, 0, 0.2529]], "relaxed_in": "r²SCAN", "starting_structure": "a calculated one, made by putting other elements into a structure from the Materials Project or the Crystallography Open Database and relaxing it with the learned potential PET-OMat"}, "ground_state": {"method": "r²SCAN", "program": "dft", "energy_above_hull_meV_per_atom": 13, "magnetic_order": "antiferromagnetic"}, "notes_on_the_results": {"notes": ["All of one atom's couplings add up to: Ru +3.47 meV. In such a sum each counts as positive where it favours this order. In the model, parallel spins lie 2.1 meV per spin above this order, with the structure held.", "In the model this order is stable against every small turn, so no spiral, canting or other order lies lower.", "The remaining notes are on the crystal's structure and ground state.", "Without a U, the gap in r²SCAN of a compound with moments on an open d shell can be several times too narrow.", "The ground state leaves out spin–orbit coupling, which is strong on Ru, and can change or remove the moments, and with them the order and any gap."]}, "run_times": {"this_property": ["r²SCAN single point, 10 runs (28 atoms, spin-polarised): from 12 s (48 k-points) to 30 s (60 k-points) on 16 vCPUs (AMD EPYC), summing to 3.0 min.", "UppASD, classical Heisenberg Monte Carlo temperature scan with the model's ground state and spin waves (2 spins and 20 couplings per cell, supercells of some thousands of spins): 28 s on 16 vCPUs (AMD EPYC).", "Together these used 55 vCPU-minutes."]}}